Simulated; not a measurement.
{"formula": "CaCdGe", "space_group": "P-62m", "property": "thermal expansion", "method": {"name": "the quasi-harmonic approximation to first order (Grüneisen's relation), by finite displacements in r²SCAN", "program": "Our DFT code for the forces and stresses, with our own scripts for the phonons and their sums", "known_error": "In our test of r²SCAN on 24 metals, mostly elements, the mean coefficient near 300 K was typically 10% from the measured one, and nine in ten were within 27%, while along an axis r²SCAN and PBEsol differed by up to 7 × 10⁻⁶/K in seven metals, and by 17 in a layered one."}, "notes": ["The phonons are frozen waves at 2 special wavevectors, in supercells of up to 18 atoms, with the crystal pulled and pushed by up to 0.8%.", "The modes and the stiffness are kept as at 0 K, so above 300 K a real crystal's coefficient usually rises further than these do.", "The full quasi-harmonic approximation, which lets the crystal soften as it swells, is no surer than the first order. Here the full approximation takes each frequency as a straight line in the strain. In our test on seven cubic crystals, a fifth to a third of its rise over the first-order value came from that simplification.", "In our test, a finer set of wavevectors typically moved the Grüneisen parameter of a group of modes by under 0.1, but by up to 0.4, and its mean frequency by up to 6%.", "The listed modes are at the volume of 0 K, and their Grüneisen parameters are for pressure from all sides. A single mode's is less sure than a group's, above all at a low frequency.", "In a metal the axes are much less sure than their mean.", "Left out are defects, melting and other changes of phase, and any anharmonicity beyond the modes' shift with strain.", "A mean coefficient is over the directions, and at one temperature unless a range is named. The bulk moduli are Reuss's bound. Those at 0 and 300 K are the static lattice's at those temperatures' volumes, so they have only the softening that comes from swelling. The modes are grouped by frequency, and their Grüneisen parameters are weighted by heat capacity. Those, the thermal pressures and any compliances are at the volume of 0 K with zero-point motion, and the mean coefficient is the thermal pressure over three times the modulus there."], "caution": "Some of these results are doubtful; see the notes after them.", "values": {"mean_linear_expansion_at_300_K_1e-6_per_K": 17.8, "expansion_by_axis_at_300_K_1e-6_per_K": {"a": 17.9, "b": 17.9, "c": 17.7}, "thermal_pressure_by_axis_at_300_K_MPa_per_K": {"a": 2.9, "b": 2.9, "c": 2.9}, "compliances_at_0_K_per_TPa": {"S11 + S12": 9.01, "S13": -2.86, "S33": 11.8}, "mean_linear_expansion_by_temperature_1e-6_per_K": {"100 K": 13.6, "200 K": 17.0, "300 K": 17.8, "400 K": 18.1, "500 K": 18.3, "700 K": 18.5, "1000 K": 18.6, "1300 K": null}, "mean_linear_expansion_from_300_to_1000_K_1e-6_per_K": 18.4, "fully_quasi_harmonic_expansion_at_300_K_1e-6_per_K": 19.6, "electrons_part_of_expansion_1e-6_per_K": 0.1, "mean_gruneisen_parameter_at_300_K": 1.68, "mean_frequency_by_third_of_the_modes_cm-1": {"lowest": 75, "middle": 134, "highest": 186}, "gruneisen_parameter_by_third_of_the_modes": {"lowest": 1.7, "middle": 1.7, "highest": 1.7}, "part_of_mean_expansion_by_third_of_the_modes_1e-6_per_K": {"lowest": 6.0, "middle": 5.9, "highest": 5.8}, "thermal_pressure_at_300_K_MPa_per_K": 2.9, "zero_point_swelling_percent_of_volume": 0.52, "volume_at_300_K_Å3_per_atom": 23.36, "density_at_300_K_g_per_cm3": 5.33, "static_bulk_modulus_GPa": 56, "bulk_modulus_at_0_K_GPa": 54, "bulk_modulus_at_300_K_GPa": 52, "heat_capacity_at_constant_pressure_at_300_K_J_per_K_mol_atoms": 24.7, "specific_heat_at_300_K_J_per_g_K": 0.33, "calculated_wavevectors": [{"at": "M", "percent_of_zone": 50.0, "modes_as_cm-1_and_gruneisen_parameter": [[58, 2.5], [58, 1.6], [60, 1.4], [62, 1.3], [73, 1.6], [76, 1.9], [89, 1.6], [93, 2.0], [97, 1.3], [102, 1.5], [109, 1.7], [112, 1.6], [127, 3.3], [128, 1.6], [131, 1.5], [142, 1.4], [151, 1.5], [165, 1.9], [169, 1.5], [173, 1.9], [178, 1.72], [181, 1.9], [187, 1.58], [191, 1.81], [194, 1.4], [201, 1.53], [213, 1.43]]}, {"at": "L", "percent_of_zone": 50.0, "modes_as_cm-1_and_gruneisen_parameter": [[60, 0.7], [66, 2.0], [67, 1.4], [70, 1.6], [76, 1.4], [79, 1.8], [80, 1.6], [89, 2.1], [92, 2.1], [114, 1.9], [121, 1.3], [131, 1.0], [133, 1.1], [135, 1.4], [147, 1.9], [147, 2.7], [155, 1.4], [163, 1.5], [164, 1.8], [165, 1.7], [169, 1.7], [184, 1.56], [190, 1.64], [193, 1.95], [197, 1.44], [197, 1.75], [198, 1.96]]}]}, "structure": {"cell": {"a": 7.305, "c": 4.472}, "sites": [["Ca", "3f", 0.4189, 0, 0], ["Cd", "3g", 0.7454, 0, 0.5], ["Ge", "1a", 0, 0, 0], ["Ge", "2d", "1/3", "2/3", 0.5]], "relaxed_in": "r²SCAN", "starting_structure": "a calculated one from the Materials Project"}, "ground_state": {"method": "r²SCAN", "program": "our DFT code", "energy_above_hull_meV_per_atom": 0, "magnetic_order": "none"}, "repeats": [{"of": "quasi-harmonic phonons", "report": ["Where the record gives no value, any figure that this repeat has for it isn't a value either.", "Thermal expansion, quasi-harmonic to first order, in VASP with r²SCAN: our DFT code's values, corrected by the difference between the two codes, each about its own structure, at one special wavevector. At 300 K the mean linear coefficient is 17.8 × 10⁻⁶/K: 17.9 across c and 17.7 along c. At that temperature the mean Grüneisen parameter is 1.68, and the thermal pressure coefficient 2.92 MPa/K. From 300 to 1000 K the mean linear expansion averages 18.4 × 10⁻⁶/K. The bulk modulus at 300 K is 52.3 GPa. Any modes with a negative Grüneisen parameter cancel under 1% of what the rest adds.", "VASP ran the phonons at one special wavevector, not at our DFT code's own set, and its values are our DFT code's, corrected by the difference between the two codes there."], "run_times": {"this_calculation": ["Our DFT code, r²SCAN single point, 12 runs (18 atoms, 80 k-points): 21 to 52 s each on 16 vCPUs (Intel Xeon), summing to 7.2 min."]}}], "notes_on_the_results": {"notes": ["The wavevectors were chosen by the learned potentials PET-OMAD and PET-MAD, which give 18.6 and 18.6 × 10⁻⁶/K for the mean coefficient at 300 K, on structures that the potentials relaxed and DFT didn't. In our tests such a set typically missed a denser one's mean coefficient by 1%, and one time in ten by 4%, and an axis by three times as much.", "By 1300 K its length along an axis has changed by over 1.7%, beyond which this first-order theory isn't trusted. At face value, and if the crystal stays solid, its mean coefficient is 18.8 × 10⁻⁶/K at 1300 K, which isn't counted as a result.", "No mode at these wavevectors has a negative Grüneisen parameter.", "In DFT the crystal has no imaginary mode at the wavevectors that were calculated for these numbers, near the volume that zero-point motion gives it. The electrons are smeared by 0.25 eV, which can hide an instability that comes from states near the Fermi level. The crystal is stable throughout the zone in the learned potentials PET-OMAD, PET-MAD and PET-OMat, on structures that the potentials relaxed and DFT didn't.", "A separate calculation of its harmonic spectrum, by frozen waves, found no imaginary mode at its own wavevectors."]}, "run_times": {"this_property": ["The learned potential PET-OMAD, relaxation, and quasi-harmonic phonons in supercells (9-atom unit cell): 76 s on 4 vCPUs (Intel Xeon).", "The learned potential PET-MAD, relaxation, and quasi-harmonic phonons in supercells (9-atom unit cell): 91 s on 4 vCPUs (Intel Xeon).", "The learned potential PET-OMat, relaxation, and quasi-harmonic phonons in supercells (9-atom unit cell): 64 s on 4 vCPUs (Intel Xeon).", "Our DFT code, r²SCAN single point, 14 runs (9 atoms, 360 k-points): 41 to 60 s each on 4 vCPUs (Intel Xeon), summing to 12 min.", "Our DFT code, r²SCAN single point, 68 runs (18 atoms): from 24 s (72 k-points) to 68 s (80 k-points) on 16 vCPUs, summing to 42 min.", "Together these used 12 vCPU-hours."]}}